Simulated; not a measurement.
{"formula": "NaScZrO4", "space_group": "Pmc2_1", "property": "band gap", "method": {"name": "HSE06, without phonons or spin–orbit coupling, but for the values that name the coupling", "program": "dft", "known_error": "In our tests on crystals other than halides to which it gave 4 to 6 eV, HSE06 missed 14 measured band gaps by 0.4 eV on average, nearly always too narrow, and 28 edges of absorption by as much, either way."}, "notes": ["Coordinates of k are in the reciprocal axes of the conventional cell."], "values": {"band_gap_eV": 5.47, "gap_type": "indirect, but nearly direct", "valence_top_at": "Γ", "conduction_bottom_at": "zone-boundary point k = (0, 0.5, 0)", "least_direct_gap_eV": 5.49, "least_direct_gap_at": "Γ", "band_gap_with_spin_orbit_eV": 5.47}, "structure": {"cell": {"a": 3.192, "b": 11.227, "c": 9.517}, "sites": [["Na", "2a", 0, 0.1071, 0], ["Na", "2b", 0.5, 0.3971, 0.4902], ["Sc", "2a", 0, 0.1375, 0.6746], ["Sc", "2a", 0, 0.359, 0.1685], ["Zr", "2b", 0.5, 0.1434, 0.3246], ["Zr", "2b", 0.5, 0.3613, 0.8152], ["O", "2a", 0, 0.0351, 0.2636], ["O", "2a", 0, 0.2651, 0.3645], ["O", "2a", 0, 0.3256, 0.6731], ["O", "2a", 0, 0.4055, 0.9521], ["O", "2b", 0.5, 0.0947, 0.5363], ["O", "2b", 0.5, 0.1769, 0.8174], ["O", "2b", 0.5, 0.2354, 0.1323], ["O", "2b", 0.5, 0.4685, 0.2278]], "relaxed_in": "r²SCAN", "starting_structure": "a calculated one from the Materials Project"}, "ground_state": {"method": "r²SCAN", "program": "dft", "energy_above_hull_meV_per_atom": 15, "band_gap_eV": 4.38, "magnetic_order": "none"}, "notes_on_the_results": {"notes": ["At their nearest, the two edges' k-points lie 0.28 Å⁻¹ apart.", "Spin–orbit coupling doesn't change the gap in r²SCAN on this structure, and so is taken not to change HSE06's."]}, "run_times": {"this_property": ["HSE06 single point with band energies (28 atoms, 24 k-points, bands at 3 k-points): 17 s on 16 vCPUs (AMD EPYC).", "r²SCAN+SOC single point with band energies (28 atoms, 24 k-points, with a search for the band edges over many further k-points): 2.3 min on 16 vCPUs (Intel Xeon).", "Together these used 42 vCPU-minutes.", "Of these, the runs added for a study of the band edges with spin–orbit coupling (methods run: r²SCAN+SOC) used 37 vCPU-minutes.", "A calculation may also rest on runs that weren't added for it."]}}